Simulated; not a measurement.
{"formula": "CaCu3Rh4O12", "space_group": "Im-3", "property": "vacancy", "of": {"defect": "Rh vacancy", "charge": 0}, "method": {"name": "r²SCAN supercell, relaxed in a fixed cell", "program": "dft", "known_error": "In 25 pure metals the vacancy's energy was 0.3 eV from the measured one on average and up to 1.1 eV off; no alloy or metallic compound was checked, and of magnetic compounds only two oxides, whose O vacancies were 0.3 and 0.9 eV too high."}, "notes": ["The remaining notes are on the crystal's structure and ground state.", "The measured crystal that matches it was made under high pressure, and may be only metastable at normal pressure.", "r²SCAN binds monovalent Cu in oxides too weakly against divalent Cu and the metal, by about 0.1 eV for each Cu atom in our test against measurement. So it makes Cu₂O unstable against CuO and Cu, though the real one is stable.", "Without a U, r²SCAN can turn an insulating oxide or halide with moments into a metal.", "r²SCAN can give a metal moments that are too large, or that the real one lacks, and can choose the wrong order."], "caution": "The crystal's structure or ground state is in some doubt; see the notes after the results.", "structure": {"cell": {"a": 7.387}, "sites": [["Ca", "2a", 0, 0, 0], ["Cu", "6b", 0, 0.5, 0.5], ["Rh", "8c", 0.25, 0.25, 0.25], ["O", "24g", 0, 0.1672, 0.3108]], "relaxed_in": "r²SCAN", "starting_structure": "a measured one from the Crystallography Open Database"}, "values": {"formation_energy_with_its_atom_put_in_its_element_eV": null, "element_as": null, "change_of_net_moment_muB": null}, "ground_state": {"method": "r²SCAN", "program": "dft", "energy_above_hull_meV_per_atom": 9, "magnetic_order": "ferromagnetic"}, "notes_on_the_results": {"notes": ["Its energy isn't settled. The crystal itself has a lower form, into which the defect lets it relax. With the atom put back, the supercell of 80 atoms relaxes to 3 meV per atom under the crystal, or 0.22 eV in all. There O has moved furthest, by 0.21 Å, and to within 0.1 Å the space group is R-3. In a metal, so small a gain may come from the sampling of k-points. In a supercell of 80 atoms that repeats every 10.4 Å, the calculation gave 3.22 eV for the vacancy, against fcc Rh (space group Fm-3m). The vacancy is set against the supercell relaxed without it, which lies 0.22 eV under the undistorted crystal. The cell's net moment changed by +3.12 μB. A lone vacancy's energy in this crystal may be very different, so nothing here counts as a value. A learned potential (PET-OMat) gave DFT its first guess.", "The remaining notes are on the crystal's structure and ground state.", "The Rh ions lie on a symmetry axis and, by a rough count from the net moment, may have their d level partly filled. Uniform strains that split it led to no clearly lower state, but no run started from a Jahn–Teller distortion that alternates from ion to ion. So r²SCAN could have missed a gap that needs such a distortion, or an order of the orbitals or charges."]}, "run_times": {"this_property": ["The learned potential PET-OMat, relaxations of a supercell with a vacancy (79 atoms, 1 defect position): 84 s on 16 vCPUs (Intel Xeon).", "r²SCAN relaxation in a fixed cell, 3 runs (3×3×3 k-mesh, spin-polarised): from 52 s (79 atoms, 6 steps) to 74 s (80 atoms, 6 steps) on 16 vCPUs (AMD EPYC), summing to 3.3 min.", "r²SCAN single point, 4 runs (spin-polarised): from 16 s (20 atoms, 864 k-points) to 3.5 min (80 atoms, 6×6×6 k-mesh) on 16 vCPUs (AMD EPYC), summing to 7.8 min.", "r²SCAN single point (20 atoms, 108 k-points, spin-polarised): 18 s on 4 vCPUs (AMD EPYC).", "Together these used 3.3 vCPU-hours.", "Its runs, timed or not, include those on the perfect crystal, but not any shared ones behind its element's energy."]}}